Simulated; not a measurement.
{"formula": "C2H10As2N2O4", "space_group": "C2/c", "property": "infrared spectrum", "method": {"name": "r²SCAN+rVV10, from the harmonic vibrations at Γ and the Born charges, with the response to a field in r²SCAN", "program": "dft", "known_error": "In our tests of r²SCAN on 200 measured infrared and Raman lines of 41 crystals, half of the frequencies were within 1.6% and nine in ten within 7%, soft ones worst, but no intensity was compared with a measurement."}, "notes": ["By symmetry, the optical modes are 30Ag + 30Bg, seen in Raman spectra alone; and 29Au + 28Bu, seen in infrared spectra alone.", "Only a few kinds of bond are examined in naming a mode's motion, so it may also stretch others.", "The lines are at their harmonic, transverse frequencies. Stability away from Γ wasn't calculated. Intensities are areas, averaged over directions and for a mole of the formula as it's written. A relative one has the largest as 100, and is null where symmetry forbids the line. Brackets give the direction of the field that is absorbed. Only the main shares of the kinetic energy are given.", "Harmonic stretches of bonds to H lie several per cent above the real ones.", "The remaining notes are on the crystal's structure and ground state.", "The gap in r²SCAN+rVV10 is typically 20 to 30% too narrow, by our tests."], "caution": "Some of these results are doubtful; see the notes after them.", "values": {"infrared_active_lines": 57, "strongest_line_cm-1": 2647, "its_intensity_km_per_mol": 6042, "total_intensity_km_per_mol": 18472, "highest_polar_longitudinal_frequency_cm-1": 3127, "lines": [{"frequency_cm-1": 18, "symmetry": "Bg", "relative_intensity": null, "raman_active": true, "kinetic_energy": "As 73%, O 21%"}, {"frequency_cm-1": 41, "symmetry": "Bu (⊥ b)", "relative_intensity": 0, "raman_active": false, "kinetic_energy": "O 55%, As 16%"}, {"frequency_cm-1": 46, "symmetry": "Ag", "relative_intensity": null, "raman_active": true, "kinetic_energy": "As 72%, O 24%"}, {"frequency_cm-1": 50, "symmetry": "Bg", "relative_intensity": null, "raman_active": true, "kinetic_energy": "O 53%, As 36%"}, {"frequency_cm-1": 65, "symmetry": "Au (∥ b)", "relative_intensity": 0, "raman_active": false, "kinetic_energy": "As 49%, O 32%"}, {"frequency_cm-1": 90, "symmetry": "Bg", "relative_intensity": null, "raman_active": true, "kinetic_energy": "H 37%, C 35%"}, {"frequency_cm-1": 90, "symmetry": "Au (∥ b)", "relative_intensity": 0, "raman_active": false, "kinetic_energy": "O 47%, As 19%, N 16%"}, {"frequency_cm-1": 93, "symmetry": "Bu (⊥ b)", "relative_intensity": 0, "raman_active": false, "kinetic_energy": "H 51%, C 44%", "motion": "turns C₂H₁₀N₂ groups"}, {"frequency_cm-1": 93, "symmetry": "Ag", "relative_intensity": null, "raman_active": true, "kinetic_energy": "O 47%, C 23%, N 18%"}, {"frequency_cm-1": 100, "symmetry": "Bg", "relative_intensity": null, "raman_active": true, "kinetic_energy": "O 35%, C 25%, H 20%"}, {"frequency_cm-1": 123, "symmetry": "Bu (⊥ b)", "relative_intensity": 0, "raman_active": false, "kinetic_energy": "N 39%, O 22%, H 16%"}, {"frequency_cm-1": 124, "symmetry": "Ag", "relative_intensity": null, "raman_active": true, "kinetic_energy": "As 57%, O 36%"}, {"frequency_cm-1": 147, "symmetry": "Ag", "relative_intensity": null, "raman_active": true, "kinetic_energy": "C 42%, O 29%, H 18%"}, {"frequency_cm-1": 147, "symmetry": "Au (∥ b)", "relative_intensity": 0, "raman_active": false, "kinetic_energy": "C 48%, O 29%, H 20%"}, {"frequency_cm-1": 151, "symmetry": "Bu (⊥ b)", "relative_intensity": 1, "raman_active": false, "kinetic_energy": "O 41%, N 30%"}, {"frequency_cm-1": 152, "symmetry": "Bg", "relative_intensity": null, "raman_active": true, "kinetic_energy": "N 39%, O 25%, H 15%"}, {"frequency_cm-1": 157, "symmetry": "Bg", "relative_intensity": null, "raman_active": true, "kinetic_energy": "C 47%, N 29%", "motion": "shifts C₂H₁₀N₂ groups"}, {"frequency_cm-1": 173, "symmetry": "Ag", "relative_intensity": null, "raman_active": true, "kinetic_energy": "As 48%, O 39%"}, {"frequency_cm-1": 173, "symmetry": "Bg", "relative_intensity": null, "raman_active": true, "kinetic_energy": "As 26%, O 25%, N 23%"}, {"frequency_cm-1": 179, "symmetry": "Au (∥ b)", "relative_intensity": 0, "raman_active": false, "kinetic_energy": "As 63%, O 35%"}, {"frequency_cm-1": 189, "symmetry": "Bu (⊥ b)", "relative_intensity": 2, "raman_active": false, "kinetic_energy": "C 46%", "motion": "shifts C₂H₁₀N₂ groups"}, {"frequency_cm-1": 216, "symmetry": "Ag", "relative_intensity": null, "raman_active": true, "kinetic_energy": "N 55%, H 18%", "motion": "turns C₂H₁₀N₂ groups"}, {"frequency_cm-1": 231, "symmetry": "Au (∥ b)", "relative_intensity": 1, "raman_active": false, "kinetic_energy": "N 38%, O 32%, H 19%"}, {"frequency_cm-1": 244, "symmetry": "Bu (⊥ b)", "relative_intensity": 0, "raman_active": false, "kinetic_energy": "As 75%"}, {"frequency_cm-1": 245, "symmetry": "Ag", "relative_intensity": null, "raman_active": true, "kinetic_energy": "N 40%, O 29%, H 19%"}, {"frequency_cm-1": 249, "symmetry": "Bg", "relative_intensity": null, "raman_active": true, "kinetic_energy": "As 71%, N 15%"}, {"frequency_cm-1": 252, "symmetry": "Au (∥ b)", "relative_intensity": 0, "raman_active": false, "kinetic_energy": "N 45%, O 16%, H 16%", "motion": "turns C₂H₁₀N₂ groups"}, {"frequency_cm-1": 308, "symmetry": "Ag", "relative_intensity": null, "raman_active": true, "kinetic_energy": "O 70%, As 28%"}, {"frequency_cm-1": 311, "symmetry": "Au (∥ b)", "relative_intensity": 0, "raman_active": false, "kinetic_energy": "O 64%, As 31%"}, {"frequency_cm-1": 341, "symmetry": "Bg", "relative_intensity": null, "raman_active": true, "kinetic_energy": "O 72%"}, {"frequency_cm-1": 347, "symmetry": "Bu (⊥ b)", "relative_intensity": 1, "raman_active": false, "kinetic_energy": "O 76%"}, {"frequency_cm-1": 362, "symmetry": "Bg", "relative_intensity": null, "raman_active": true, "kinetic_energy": "N 46%, H 29%, C 23%", "motion": "bends C₂H₁₀N₂ groups"}, {"frequency_cm-1": 371, "symmetry": "Ag", "relative_intensity": null, "raman_active": true, "kinetic_energy": "O 75%"}, {"frequency_cm-1": 374, "symmetry": "Bu (⊥ b)", "relative_intensity": 2, "raman_active": false, "kinetic_energy": "N 42%, H 24%, C 18%", "motion": "bends C₂H₁₀N₂ groups"}, {"frequency_cm-1": 382, "symmetry": "Au (∥ b)", "relative_intensity": 13, "raman_active": false, "kinetic_energy": "O 77%"}, {"frequency_cm-1": 391, "symmetry": "Bg", "relative_intensity": null, "raman_active": true, "kinetic_energy": "O 80%, As 16%"}, {"frequency_cm-1": 393, "symmetry": "Bu (⊥ b)", "relative_intensity": 0, "raman_active": false, "kinetic_energy": "O 65%, As 18%"}, {"frequency_cm-1": 448, "symmetry": "Au (∥ b)", "relative_intensity": 5, "raman_active": false, "kinetic_energy": "O 65%, As 34%", "motion": "stretches As–O"}, {"frequency_cm-1": 448, "symmetry": "Ag", "relative_intensity": null, "raman_active": true, "kinetic_energy": "O 65%, As 34%", "motion": "stretches As–O"}, {"frequency_cm-1": 502, "symmetry": "Ag", "relative_intensity": null, "raman_active": true, "kinetic_energy": "N 63%, H 21%, C 15%", "motion": "bends C₂H₁₀N₂ groups"}, {"frequency_cm-1": 503, "symmetry": "Au (∥ b)", "relative_intensity": 0, "raman_active": false, "kinetic_energy": "N 64%, H 20%", "motion": "bends C₂H₁₀N₂ groups"}, {"frequency_cm-1": 540, "symmetry": "Bu (⊥ b)", "relative_intensity": 3, "raman_active": false, "kinetic_energy": "O 84%, As 16%", "motion": "stretches As–O"}, {"frequency_cm-1": 546, "symmetry": "Bg", "relative_intensity": null, "raman_active": true, "kinetic_energy": "O 84%, As 15%"}, {"frequency_cm-1": 568, "symmetry": "Ag", "relative_intensity": null, "raman_active": true, "kinetic_energy": "O 93%", "motion": "stretches As–O"}, {"frequency_cm-1": 569, "symmetry": "Au (∥ b)", "relative_intensity": 19, "raman_active": false, "kinetic_energy": "O 93%", "motion": "stretches As–O"}, {"frequency_cm-1": 635, "symmetry": "Bu (⊥ b)", "relative_intensity": 20, "raman_active": false, "kinetic_energy": "O 84%, As 15%", "motion": "stretches As–O"}, {"frequency_cm-1": 659, "symmetry": "Ag", "relative_intensity": null, "raman_active": true, "kinetic_energy": "H 97%", "motion": "bends C₂H₁₀N₂ groups"}, {"frequency_cm-1": 663, "symmetry": "Bg", "relative_intensity": null, "raman_active": true, "kinetic_energy": "H 85%", "motion": "bends C₂H₁₀N₂ groups"}, {"frequency_cm-1": 671, "symmetry": "Bg", "relative_intensity": null, "raman_active": true, "kinetic_energy": "O 74%", "motion": "stretches As–O"}, {"frequency_cm-1": 687, "symmetry": "Au (∥ b)", "relative_intensity": 0, "raman_active": false, "kinetic_energy": "H 99%", "motion": "bends C₂H₁₀N₂ groups"}, {"frequency_cm-1": 692, "symmetry": "Bu (⊥ b)", "relative_intensity": 0, "raman_active": false, "kinetic_energy": "H 100%", "motion": "bends C₂H₁₀N₂ groups"}, {"frequency_cm-1": 772, "symmetry": "Au (∥ b)", "relative_intensity": 0, "raman_active": false, "kinetic_energy": "O 81%", "motion": "stretches As–O"}, {"frequency_cm-1": 772, "symmetry": "Ag", "relative_intensity": null, "raman_active": true, "kinetic_energy": "O 84%, As 15%", "motion": "stretches As–O"}, {"frequency_cm-1": 779, "symmetry": "Bu (⊥ b)", "relative_intensity": 8, "raman_active": false, "kinetic_energy": "O 88%", "motion": "stretches As–O"}, {"frequency_cm-1": 792, "symmetry": "Ag", "relative_intensity": null, "raman_active": true, "kinetic_energy": "H 91%", "motion": "bends C₂H₁₀N₂ groups"}, {"frequency_cm-1": 792, "symmetry": "Au (∥ b)", "relative_intensity": 0, "raman_active": false, "kinetic_energy": "H 91%", "motion": "bends C₂H₁₀N₂ groups"}, {"frequency_cm-1": 797, "symmetry": "Bg", "relative_intensity": null, "raman_active": true, "kinetic_energy": "O 87%", "motion": "stretches As–O"}, {"frequency_cm-1": 938, "symmetry": "Ag", "relative_intensity": null, "raman_active": true, "kinetic_energy": "H 47%, C 46%"}, {"frequency_cm-1": 957, "symmetry": "Au (∥ b)", "relative_intensity": 0, "raman_active": false, "kinetic_energy": "C 50%, H 40%"}, {"frequency_cm-1": 1000, "symmetry": "Bg", "relative_intensity": null, "raman_active": true, "kinetic_energy": "H 81%, C 19%", "motion": "bends C₂H₁₀N₂ groups"}, {"frequency_cm-1": 1008, "symmetry": "Bu (⊥ b)", "relative_intensity": 0, "raman_active": false, "kinetic_energy": "H 80%, C 20%", "motion": "bends C₂H₁₀N₂ groups"}, {"frequency_cm-1": 1046, "symmetry": "Bg", "relative_intensity": null, "raman_active": true, "kinetic_energy": "C 36%, N 34%, H 30%", "motion": "stretches C–N"}, {"frequency_cm-1": 1051, "symmetry": "Bu (⊥ b)", "relative_intensity": 0, "raman_active": false, "kinetic_energy": "C 42%, N 39%, H 19%", "motion": "stretches C–N"}, {"frequency_cm-1": 1076, "symmetry": "Ag", "relative_intensity": null, "raman_active": true, "kinetic_energy": "C 47%, H 28%, N 24%", "motion": "stretches C–N"}, {"frequency_cm-1": 1078, "symmetry": "Au (∥ b)", "relative_intensity": 0, "raman_active": false, "kinetic_energy": "C 49%, H 28%, N 23%", "motion": "stretches C–N"}, {"frequency_cm-1": 1101, "symmetry": "Ag", "relative_intensity": null, "raman_active": true, "kinetic_energy": "H 98%", "motion": "bends C₂H₁₀N₂ groups"}, {"frequency_cm-1": 1111, "symmetry": "Au (∥ b)", "relative_intensity": 1, "raman_active": false, "kinetic_energy": "H 98%", "motion": "bends C₂H₁₀N₂ groups"}, {"frequency_cm-1": 1113, "symmetry": "Bg", "relative_intensity": null, "raman_active": true, "kinetic_energy": "H 74%", "motion": "bends C₂H₁₀N₂ groups"}, {"frequency_cm-1": 1144, "symmetry": "Bu (⊥ b)", "relative_intensity": 0, "raman_active": false, "kinetic_energy": "H 84%", "motion": "bends C₂H₁₀N₂ groups"}, {"frequency_cm-1": 1238, "symmetry": "Ag", "relative_intensity": null, "raman_active": true, "kinetic_energy": "H 58%, C 30%", "motion": "bends C₂H₁₀N₂ groups"}, {"frequency_cm-1": 1261, "symmetry": "Au (∥ b)", "relative_intensity": 0, "raman_active": false, "kinetic_energy": "H 63%, C 25%", "motion": "bends C₂H₁₀N₂ groups"}, {"frequency_cm-1": 1291, "symmetry": "Bg", "relative_intensity": null, "raman_active": true, "kinetic_energy": "H 73%, C 23%", "motion": "bends C₂H₁₀N₂ groups"}, {"frequency_cm-1": 1296, "symmetry": "Bu (⊥ b)", "relative_intensity": 0, "raman_active": false, "kinetic_energy": "H 77%, C 21%", "motion": "bends C₂H₁₀N₂ groups"}, {"frequency_cm-1": 1358, "symmetry": "Bg", "relative_intensity": null, "raman_active": true, "kinetic_energy": "H 84%", "motion": "bends C₂H₁₀N₂ groups"}, {"frequency_cm-1": 1362, "symmetry": "Bg", "relative_intensity": null, "raman_active": true, "kinetic_energy": "H 81%", "motion": "bends C₂H₁₀N₂ groups"}, {"frequency_cm-1": 1368, "symmetry": "Bu (⊥ b)", "relative_intensity": 0, "raman_active": false, "kinetic_energy": "H 84%", "motion": "bends C₂H₁₀N₂ groups"}, {"frequency_cm-1": 1373, "symmetry": "Bu (⊥ b)", "relative_intensity": 0, "raman_active": false, "kinetic_energy": "H 78%, C 15%", "motion": "bends C₂H₁₀N₂ groups"}, {"frequency_cm-1": 1376, "symmetry": "Ag", "relative_intensity": null, "raman_active": true, "kinetic_energy": "H 81%", "motion": "bends C₂H₁₀N₂ groups"}, {"frequency_cm-1": 1388, "symmetry": "Au (∥ b)", "relative_intensity": 0, "raman_active": false, "kinetic_energy": "H 81%", "motion": "bends C₂H₁₀N₂ groups"}, {"frequency_cm-1": 1424, "symmetry": "Ag", "relative_intensity": null, "raman_active": true, "kinetic_energy": "H 64%, C 35%", "motion": "bends C₂H₁₀N₂ groups"}, {"frequency_cm-1": 1436, "symmetry": "Au (∥ b)", "relative_intensity": 0, "raman_active": false, "kinetic_energy": "H 64%, C 33%", "motion": "bends C₂H₁₀N₂ groups"}, {"frequency_cm-1": 1498, "symmetry": "Au (∥ b)", "relative_intensity": 0, "raman_active": false, "kinetic_energy": "H 93%", "motion": "bends C₂H₁₀N₂ groups"}, {"frequency_cm-1": 1499, "symmetry": "Ag", "relative_intensity": null, "raman_active": true, "kinetic_energy": "H 93%", "motion": "bends C₂H₁₀N₂ groups"}, {"frequency_cm-1": 1512, "symmetry": "Bu (⊥ b)", "relative_intensity": 0, "raman_active": false, "kinetic_energy": "H 92%", "motion": "bends C₂H₁₀N₂ groups"}, {"frequency_cm-1": 1513, "symmetry": "Bg", "relative_intensity": null, "raman_active": true, "kinetic_energy": "H 92%", "motion": "bends C₂H₁₀N₂ groups"}, {"frequency_cm-1": 1591, "symmetry": "Au (∥ b)", "relative_intensity": 0, "raman_active": false, "kinetic_energy": "H 88%", "motion": "bends C₂H₁₀N₂ groups"}, {"frequency_cm-1": 1593, "symmetry": "Bu (⊥ b)", "relative_intensity": 3, "raman_active": false, "kinetic_energy": "H 88%", "motion": "bends C₂H₁₀N₂ groups"}, {"frequency_cm-1": 1594, "symmetry": "Ag", "relative_intensity": null, "raman_active": true, "kinetic_energy": "H 90%", "motion": "bends C₂H₁₀N₂ groups"}, {"frequency_cm-1": 1599, "symmetry": "Bg", "relative_intensity": null, "raman_active": true, "kinetic_energy": "H 89%", "motion": "bends C₂H₁₀N₂ groups"}, {"frequency_cm-1": 1666, "symmetry": "Bu (⊥ b)", "relative_intensity": 1, "raman_active": false, "kinetic_energy": "H 97%", "motion": "bends C₂H₁₀N₂ groups"}, {"frequency_cm-1": 1669, "symmetry": "Au (∥ b)", "relative_intensity": 0, "raman_active": false, "kinetic_energy": "H 97%", "motion": "bends C₂H₁₀N₂ groups"}, {"frequency_cm-1": 1673, "symmetry": "Bu (⊥ b)", "relative_intensity": 0, "raman_active": false, "kinetic_energy": "H 98%", "motion": "bends C₂H₁₀N₂ groups"}, {"frequency_cm-1": 1677, "symmetry": "Au (∥ b)", "relative_intensity": 1, "raman_active": false, "kinetic_energy": "H 98%", "motion": "bends C₂H₁₀N₂ groups"}, {"frequency_cm-1": 1689, "symmetry": "Bg", "relative_intensity": null, "raman_active": true, "kinetic_energy": "H 96%", "motion": "bends C₂H₁₀N₂ groups"}, {"frequency_cm-1": 1694, "symmetry": "Ag", "relative_intensity": null, "raman_active": true, "kinetic_energy": "H 96%", "motion": "bends C₂H₁₀N₂ groups"}, {"frequency_cm-1": 1735, "symmetry": "Bg", "relative_intensity": null, "raman_active": true, "kinetic_energy": "H 98%", "motion": "bends C₂H₁₀N₂ groups"}, {"frequency_cm-1": 1740, "symmetry": "Ag", "relative_intensity": null, "raman_active": true, "kinetic_energy": "H 99%", "motion": "bends C₂H₁₀N₂ groups"}, {"frequency_cm-1": 2646, "symmetry": "Bg", "relative_intensity": null, "raman_active": true, "kinetic_energy": "H 89%", "motion": "stretches N–H antisymmetrically"}, {"frequency_cm-1": 2646, "symmetry": "Ag", "relative_intensity": null, "raman_active": true, "kinetic_energy": "H 89%", "motion": "stretches N–H antisymmetrically"}, {"frequency_cm-1": 2647, "symmetry": "Bu (⊥ b)", "relative_intensity": 0, "raman_active": false, "kinetic_energy": "H 89%", "motion": "stretches N–H antisymmetrically"}, {"frequency_cm-1": 2647, "symmetry": "Au (∥ b)", "relative_intensity": 100, "raman_active": false, "kinetic_energy": "H 89%", "motion": "stretches N–H antisymmetrically"}, {"frequency_cm-1": 2776, "symmetry": "Bg", "relative_intensity": null, "raman_active": true, "kinetic_energy": "H 93%", "motion": "stretches N–H"}, {"frequency_cm-1": 2783, "symmetry": "Ag", "relative_intensity": null, "raman_active": true, "kinetic_energy": "H 93%", "motion": "stretches N–H"}, {"frequency_cm-1": 2796, "symmetry": "Bu (⊥ b)", "relative_intensity": 69, "raman_active": false, "kinetic_energy": "H 95%", "motion": "stretches N–H"}, {"frequency_cm-1": 2845, "symmetry": "Au (∥ b)", "relative_intensity": 0, "raman_active": false, "kinetic_energy": "H 96%", "motion": "stretches N–H"}, {"frequency_cm-1": 3033, "symmetry": "Ag", "relative_intensity": null, "raman_active": true, "kinetic_energy": "H 95%", "motion": "stretches C–H symmetrically"}, {"frequency_cm-1": 3034, "symmetry": "Au (∥ b)", "relative_intensity": 0, "raman_active": false, "kinetic_energy": "H 95%", "motion": "stretches C–H symmetrically"}, {"frequency_cm-1": 3046, "symmetry": "Bg", "relative_intensity": null, "raman_active": true, "kinetic_energy": "H 95%", "motion": "stretches C–H symmetrically"}, {"frequency_cm-1": 3047, "symmetry": "Bu (⊥ b)", "relative_intensity": 1, "raman_active": false, "kinetic_energy": "H 95%", "motion": "stretches C–H symmetrically"}, {"frequency_cm-1": 3069, "symmetry": "Bg", "relative_intensity": null, "raman_active": true, "kinetic_energy": "H 94%", "motion": "stretches N–H"}, {"frequency_cm-1": 3078, "symmetry": "Bu (⊥ b)", "relative_intensity": 48, "raman_active": false, "kinetic_energy": "H 93%", "motion": "stretches N–H"}, {"frequency_cm-1": 3079, "symmetry": "Ag", "relative_intensity": null, "raman_active": true, "kinetic_energy": "H 94%", "motion": "stretches N–H"}, {"frequency_cm-1": 3080, "symmetry": "Bu (⊥ b)", "relative_intensity": 0, "raman_active": false, "kinetic_energy": "H 90%", "motion": "stretches C–H antisymmetrically"}, {"frequency_cm-1": 3080, "symmetry": "Bg", "relative_intensity": null, "raman_active": true, "kinetic_energy": "H 90%", "motion": "stretches C–H antisymmetrically"}, {"frequency_cm-1": 3103, "symmetry": "Au (∥ b)", "relative_intensity": 0, "raman_active": false, "kinetic_energy": "H 90%", "motion": "stretches C–H antisymmetrically"}, {"frequency_cm-1": 3103, "symmetry": "Ag", "relative_intensity": null, "raman_active": true, "kinetic_energy": "H 90%", "motion": "stretches C–H antisymmetrically"}, {"frequency_cm-1": 3110, "symmetry": "Au (∥ b)", "relative_intensity": 0, "raman_active": false, "kinetic_energy": "H 92%", "motion": "stretches N–H"}]}, "structure": {"cell": {"a": 17.807, "b": 4.656, "c": 12.819, "beta": 133.5}, "sites": [["C", "8f", 0.0412, 0.0017, 0.2473], ["H", "8f", 0.034, 0.1871, 0.6904], ["H", "8f", 0.0343, 0.193, 0.1918], ["H", "8f", 0.1514, 0.1834, 0.451], ["H", "8f", 0.1517, 0.1881, 0.9489], ["H", "8f", 0.2048, 0.0024, 0.401], ["As", "8f", 0.1661, 0.4746, 0.1547], ["O", "8f", 0.1612, 0.4979, 0.5163], ["O", "8f", 0.2008, 0.0973, 0.1981], ["N", "8f", 0.1438, -0.0003, 0.3956]], "relaxed_in": "r²SCAN+rVV10", "starting_structure": "a measured one from the Crystallography Open Database"}, "ground_state": {"method": "r²SCAN+rVV10", "program": "dft", "energy_above_hull_meV_per_atom": 93, "magnetic_order": "none"}, "notes_on_the_results": {"notes": ["The Born charges, as means over directions and each element's atoms, are 0.34 for C, 0.38 for H, 2.38 for As, −1.85 for O and −0.94 for N. A line's dipole needn't follow from the mean Born charges, since their principal values run from 0.10 to 0.72 for C, from −0.08 to 1.71 for H, from 1.51 to 3.08 for As and from −3.66 to −0.75 for O.", "The lowest vibration at Γ, at 18 cm⁻¹, is too near zero to tell whether the crystal would distort."]}, "run_times": {"this_property": ["r²SCAN+rVV10 finite-difference Γ-point phonons with their ground state (40 atoms, 24 k-points): 9.2 min on 16 vCPUs (Intel Xeon).", "r²SCAN DFPT permittivity and Born charges with their ground state (40 atoms, 24 k-points, further k-points of its own for the field's response): 10 s on 16 vCPUs (AMD EPYC).", "Together these used 2.5 vCPU-hours."]}}